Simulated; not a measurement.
{"formula": "Y4RhAl3", "space_group": "Pmm2", "property": "plasma frequency and Fermi velocity", "method": {"name": "r²SCAN", "program": "The DFT code and BoltzTraP2 26.3.1", "known_error": "In our tests on 28 metals, its plasma frequencies missed the measured ones by 13% in the median and were mostly too high, most of all in the magnets Fe and FeSn, at 1.7 and 2.6 times the measured."}, "notes": ["BoltzTraP2 interpolated the bands from 477 irreducible k-points. The sums over the Fermi surface are at 300 K, without spin–orbit coupling. The plasma frequency is Drude's, unscreened. All electrons are taken to have one mean free path λ, which isn't calculated. Correlations that make electrons heavier are left out.", "These are the figures of the magnetic order that is given, and can change much with that order."], "caution": "The crystal's structure or ground state is in some doubt; see the notes after the results.", "values": {"plasma_frequency_eV": 2.91, "rms_fermi_velocity_1e5_m_per_s": 3.25, "resistivity_times_mean_free_path_1e-16_ohm_m2": 20.2, "lowest_plasma_frequency_eV": 1.58, "highest_plasma_frequency_eV": 3.85, "resistivity_times_mean_free_path_along_best_axis_1e-16_ohm_m2": 12.2, "resistivity_times_mean_free_path_along_worst_axis_1e-16_ohm_m2": 63.5, "spin_polarisation_of_current_percent": 5}, "structure": {"cell": {"a": 3.901, "b": 4.398, "c": 11.195}, "sites": [["Y", "1a", 0, 0, 0], ["Y", "1b", 0, 0.5, 0.3178], ["Y", "1c", 0.5, 0, 0.5316], ["Y", "1d", 0.5, 0.5, 0.8035], ["Rh", "1a", 0, 0, 0.7269], ["Al", "1b", 0, 0.5, 0.598], ["Al", "1c", 0.5, 0, 0.2301], ["Al", "1d", 0.5, 0.5, 0.0928]], "relaxed_in": "r²SCAN", "starting_structure": "a calculated one from the Alexandria database"}, "ground_state": {"method": "r²SCAN", "program": "dft", "energy_above_hull_meV_per_atom": 57, "magnetic_order": "ferromagnetic", "kind_of_order_is_decided_in_this_method": false}, "notes_on_the_results": {"notes": ["The plasma frequency is 3.85 eV along a, 2.85 along b and 1.58 along c, with a root mean square of 2.91.", "The resistivity times λ is 12.2 × 10⁻¹⁶ Ω m² along a, 19.7 along b and 63.5 along c, with a harmonic mean of 20.2.", "The mean plasma frequency is 2.11 eV for the majority spin and 2.01 eV for the minority spin, which add in squares. In these sums the two spins have 0.39 and 0.34 states per eV and atom, with root-mean-square velocities of 3.21 and 3.29 × 10⁵ m/s. With one relaxation time, the current's spin polarisation is 5%, in favour of the majority spin.", "The remaining notes are on the crystal's structure and ground state.", "The magnetic order is undecided, since a rougher run with opposed spins, which are slight within the atomic spheres, ended near or below parallel spins and wasn't followed up. DFT often gives a metal weak moments that the real one lacks, so this one's may not be real."]}, "run_times": {"this_property": ["r²SCAN single point with band energies, 5 runs (8 atoms, 432 k-points, spin-polarised): from 32 s (bands at 80 k-points) to 52 s (bands at 320 k-points) on 16 vCPUs (AMD EPYC), summing to 3.6 min.", "BoltzTraP2, band interpolation and Boltzmann transport, 3 runs (8 atoms, 15 bands): from 6 s (80 irreducible k-points) to 8 s (477 irreducible k-points) on 4 vCPUs (Intel Xeon), summing to 21 s.", "Together these used 60 vCPU-minutes."]}}